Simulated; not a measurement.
{"formula": "Hf6Zn5Al", "space_group": "Immm", "property": "plasma frequency and Fermi velocity", "method": {"name": "r²SCAN", "program": "The DFT code and BoltzTraP2 26.3.1", "known_error": "In our tests on 28 metals, its plasma frequencies missed the measured ones by 13% in the median and were mostly too high, most of all in the magnets Fe and FeSn, at 1.7 and 2.6 times the measured."}, "notes": ["BoltzTraP2 interpolated the bands from 1173 irreducible k-points. The sums over the Fermi surface are at 300 K, without spin–orbit coupling. The plasma frequency is Drude's, unscreened. All electrons are taken to have one mean free path λ, which isn't calculated. Correlations that make electrons heavier are left out."], "structure": {"cell": {"a": 4.635, "b": 6.632, "c": 13.911}, "sites": [["Hf", "4g", 0, 0.2456, 0], ["Hf", "8l", 0, 0.2521, 0.332], ["Zn", "2b", 0, 0.5, 0.5], ["Zn", "4i", 0, 0, 0.1673], ["Zn", "4j", 0.5, 0, 0.3342], ["Al", "2c", 0.5, 0.5, 0]], "relaxed_in": "r²SCAN", "starting_structure": "a calculated one from the Alexandria database"}, "values": {"plasma_frequency_eV": 3.09, "rms_fermi_velocity_1e5_m_per_s": 3.98, "resistivity_times_mean_free_path_1e-16_ohm_m2": 22.1, "lowest_plasma_frequency_eV": 3.04, "highest_plasma_frequency_eV": 3.16, "resistivity_times_mean_free_path_along_best_axis_1e-16_ohm_m2": 21.7, "resistivity_times_mean_free_path_along_worst_axis_1e-16_ohm_m2": 22.9}, "ground_state": {"method": "r²SCAN", "program": "dft", "energy_above_hull_meV_per_atom": 49, "magnetic_order": "none"}, "notes_on_the_results": {"notes": ["The plasma frequency is 3.16 eV along a, 3.07 along b and 3.04 along c, with a root mean square of 3.09. On their own k-mesh, these sums have 0.41 states per eV and atom at the Fermi level.", "The resistivity times λ is 21.7 × 10⁻¹⁶ Ω m² along a, 21.8 along b and 22.9 along c, with a harmonic mean of 22.1."]}, "run_times": {"this_property": ["r²SCAN single point with band energies, 7 runs (12 atoms, 192 k-points): from 7 s (bands at 66 k-points) to 82 s (bands at 1,173 k-points) on 16 vCPUs, summing to 3.6 min.", "BoltzTraP2, band interpolation and Boltzmann transport, 4 runs (12 atoms): from 3 s (8 bands, 66 irreducible k-points) to 9 s (9 bands, 1,173 irreducible k-points) on 4 vCPUs (Intel Xeon), summing to 21 s.", "Together these used 58 vCPU-minutes."]}}